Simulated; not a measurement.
{"series": "ZrO2 with 1 Ca on cation sites and 1 anion vacancy, in a cell of 32 formula units, as a (001) film", "what_changes": "the strain", "about": "These values are gathered from the members' own records, and the series may have further members that aren't given here. A pair of members is compared in the methods that have both. The methods disagree on it if two put it in opposite orders, each by more than any stated margin, and it's otherwise too close to tell if one is within that margin. Signs are counted likewise. A percentage is null where the mean size is within the margin. Agreement between methods doesn't show that they're right.", "quantities": [{"quantity": "the monoclinic (P2₁/c) phase's energy over that of the polar phase in the film's named orientation, in meV per formula unit", "methods_and_checks": ["DFT, from structures that the learned potential PET-MAD proposed. Each semilocal functional has its own relaxations, and any other method is a single point on those of r²SCAN+rVV10. A film is a bulk cell, strained from its own composition's stress-free polar phase. This phase takes its lowest orientation on that plane in r²SCAN+rVV10, while the polar one that it's set against isn't turned. The other methods mostly keep that orientation, which needn't be their lowest. The nearest checks against measurements follow, for r²SCAN+rVV10. The tetragonal phase's energy over the monoclinic's at 0 K, against the heats of that change in hot HfO2 and ZrO2: 28% too high on 2 values (mark 30%); the change is 98% off. This missed our marks. Whether the dopants with which one lab found a high remanent polarisation (Y, La, Sr, Ba, Nd, Sm and Er) favour polar over monoclinic HfO2, at 6.25%, more than those with a low one (Al, Ga, In, Mg, Co and Ni): 42 of 42 pairs go the right way. This met our marks. The order within either group wasn't tested. Which way HfO2's phases move with more Y, Sr, Ba, Mg or Ce, against experiment: 5 of 6 go the right way. This met our marks. The wrong one is Mg's."], "members": [{"member": "-3%", "r²SCAN+rVV10": -17.6, "r²SCAN": -32.6, "PBEsol": -32.0, "LDA": -17.5, "HSE06": -39.4}, {"member": "-2%", "r²SCAN+rVV10": -17.9, "r²SCAN": -32.6, "PBEsol": -33.2, "LDA": -19.2, "HSE06": -40.8}, {"member": "-1%", "r²SCAN+rVV10": -20.3, "r²SCAN": -34.4, "PBEsol": -36.2, "LDA": -23.1, "HSE06": -43.8}, {"member": "0%", "r²SCAN+rVV10": -24.1, "r²SCAN": -37.5, "PBEsol": -40.7, "LDA": -28.7, "HSE06": -47.7}, {"member": "1%", "r²SCAN+rVV10": -28.8, "r²SCAN": -41.1, "PBEsol": -46.1, "LDA": -35.6, "HSE06": -52.0}, {"member": "2%", "r²SCAN+rVV10": -59.0, "r²SCAN": -74.8, "PBEsol": -76.5, "LDA": -65.1, "HSE06": -93.0}, {"member": "3%", "note": "The polar phase isn't kept in r²SCAN.", "r²SCAN+rVV10": -91.1, "PBEsol": -108.0, "LDA": -100.0, "HSE06": -121.2}], "agreement": {"margin": 2.0, "all methods": {"on_each_member's_sign": {"agree": 7, "disagree": 0}, "on_each_pair's_order": {"agree": 18, "disagree": 0, "too_close_to_tell": 3}}, "PBEsol against r²SCAN+rVV10": {"on_each_member's_sign": {"agree": 7, "disagree": 0}, "on_each_pair's_order": {"agree": 20, "disagree": 0, "too_close_to_tell": 1}, "mean_difference": -16.3, "mean_absolute_difference_as_percent_of_the_mean_size": 44.0, "mean_absolute_difference_in_changes_between_members_as_percent_of_their_mean_size": 4.6}, "LDA against r²SCAN+rVV10": {"on_each_member's_sign": {"agree": 7, "disagree": 0}, "on_each_pair's_order": {"agree": 20, "disagree": 0, "too_close_to_tell": 1}, "mean_difference": -4.34, "mean_absolute_difference_as_percent_of_the_mean_size": 11.8, "mean_absolute_difference_in_changes_between_members_as_percent_of_their_mean_size": 13.3}, "HSE06 against r²SCAN+rVV10": {"on_each_member's_sign": {"agree": 7, "disagree": 0}, "on_each_pair's_order": {"agree": 20, "disagree": 0, "too_close_to_tell": 1}, "mean_difference": -25.6, "mean_absolute_difference_as_percent_of_the_mean_size": 69.2, "mean_absolute_difference_in_changes_between_members_as_percent_of_their_mean_size": 16.5}, "r²SCAN against r²SCAN+rVV10": {"on_each_member's_sign": {"agree": 6, "disagree": 0}, "on_each_pair's_order": {"agree": 12, "disagree": 0, "too_close_to_tell": 3}, "mean_difference": -14.2, "mean_absolute_difference_as_percent_of_the_mean_size": 50.9, "mean_absolute_difference_in_changes_between_members_as_percent_of_their_mean_size": 9.4}}}, {"quantity": "the tetragonal (P4₂/nmc) phase's energy over that of the polar phase in the film's named orientation, in meV per formula unit", "methods_and_checks": ["DFT, from structures that the learned potential PET-MAD proposed. Each semilocal functional has its own relaxations, and any other method is a single point on those of r²SCAN+rVV10. A film is a bulk cell, strained from its own composition's stress-free polar phase. This phase takes its lowest orientation on that plane in r²SCAN+rVV10, while the polar one that it's set against isn't turned. The other methods mostly keep that orientation, which needn't be their lowest. The nearest checks against measurements follow, for r²SCAN+rVV10. The tetragonal phase's energy over the monoclinic's at 0 K, against the heats of that change in hot HfO2 and ZrO2: 28% too high on 2 values (mark 30%); the change is 98% off. This missed our marks. Whether the dopants with which one lab found a high remanent polarisation (Y, La, Sr, Ba, Nd, Sm and Er) favour polar over monoclinic HfO2, at 6.25%, more than those with a low one (Al, Ga, In, Mg, Co and Ni): 42 of 42 pairs go the right way. This met our marks. The order within either group wasn't tested. Which way HfO2's phases move with more Y, Sr, Ba, Mg or Ce, against experiment: 5 of 6 go the right way. This met our marks. The wrong one is Mg's."], "members": [{"member": "-3%", "r²SCAN+rVV10": -19.8, "r²SCAN": -14.4, "PBEsol": -19.2, "LDA": -40.3, "HSE06": -14.0}, {"member": "-2%", "r²SCAN+rVV10": 5.3, "r²SCAN": 11.8, "PBEsol": 4.0, "LDA": -17.6, "HSE06": 11.1}, {"member": "-1%", "r²SCAN+rVV10": 13.9, "r²SCAN": 18.9, "PBEsol": 13.8, "LDA": -3.2, "HSE06": 20.0}, {"member": "0%", "r²SCAN+rVV10": 21.0, "r²SCAN": 24.3, "PBEsol": 22.0, "LDA": 9.7, "HSE06": 26.7}, {"member": "1%", "note": "Its own record lists a doubt. In r²SCAN, the tetragonal phase relaxed to a structure nearer to the monoclinic phase. In PBEsol, the tetragonal phase relaxed to a structure nearer to the monoclinic phase.", "r²SCAN+rVV10": 25.7, "LDA": 20.2, "HSE06": 30.5}, {"member": "2%", "note": "No value, as the tetragonal phase relaxed to a structure nearer to the monoclinic phase."}, {"member": "3%", "note": "No value, as the tetragonal phase distorted past our own limits for counting it as that phase."}], "agreement": {"margin": 2.0, "all methods": {"on_each_member's_sign": {"agree": 3, "disagree": 2}, "on_each_pair's_order": {"agree": 10, "disagree": 0}}, "LDA against r²SCAN+rVV10": {"on_each_member's_sign": {"agree": 3, "disagree": 2}, "on_each_pair's_order": {"agree": 10, "disagree": 0}, "mean_difference": -15.5, "mean_absolute_difference_as_percent_of_the_mean_size": 90.2, "mean_absolute_difference_in_changes_between_members_as_percent_of_their_mean_size": 41.2}, "HSE06 against r²SCAN+rVV10": {"on_each_member's_sign": {"agree": 5, "disagree": 0}, "on_each_pair's_order": {"agree": 10, "disagree": 0}, "mean_difference": 5.64, "mean_absolute_difference_as_percent_of_the_mean_size": 32.9, "mean_absolute_difference_in_changes_between_members_as_percent_of_their_mean_size": 2.5}, "r²SCAN against r²SCAN+rVV10": {"on_each_member's_sign": {"agree": 4, "disagree": 0}, "on_each_pair's_order": {"agree": 6, "disagree": 0}, "mean_difference": 5.05, "mean_absolute_difference_as_percent_of_the_mean_size": 33.7, "mean_absolute_difference_in_changes_between_members_as_percent_of_their_mean_size": 7.6}, "PBEsol against r²SCAN+rVV10": {"on_each_member's_sign": {"agree": 4, "disagree": 0}, "on_each_pair's_order": {"agree": 6, "disagree": 0}, "mean_difference": 0.05, "mean_absolute_difference_as_percent_of_the_mean_size": 5.0, "mean_absolute_difference_in_changes_between_members_as_percent_of_their_mean_size": 5.8}}}, {"quantity": "the best-oriented polar phase's energy over that of the polar phase in the film's named orientation, in meV per formula unit", "methods_and_checks": ["DFT, from structures that the learned potential PET-MAD proposed. Each semilocal functional has its own relaxations, and any other method is a single point on those of r²SCAN+rVV10. A film is a bulk cell, strained from its own composition's stress-free polar phase. This phase takes its lowest orientation on that plane in r²SCAN+rVV10, while the polar one that it's set against isn't turned. The other methods mostly keep that orientation, which needn't be their lowest. The nearest checks against measurements follow, for r²SCAN+rVV10. The tetragonal phase's energy over the monoclinic's at 0 K, against the heats of that change in hot HfO2 and ZrO2: 28% too high on 2 values (mark 30%); the change is 98% off. This missed our marks. Whether the dopants with which one lab found a high remanent polarisation (Y, La, Sr, Ba, Nd, Sm and Er) favour polar over monoclinic HfO2, at 6.25%, more than those with a low one (Al, Ga, In, Mg, Co and Ni): 42 of 42 pairs go the right way. This met our marks. The order within either group wasn't tested. Which way HfO2's phases move with more Y, Sr, Ba, Mg or Ce, against experiment: 5 of 6 go the right way. This met our marks. The wrong one is Mg's."], "members": [{"member": "-3%", "r²SCAN+rVV10": -61.4, "r²SCAN": -59.1, "PBEsol": -58.2, "LDA": -61.5, "HSE06": -56.1}, {"member": "-2%", "r²SCAN+rVV10": -24.6, "r²SCAN": -23.4, "PBEsol": -23.3, "LDA": -25.2, "HSE06": -21.6}, {"member": "-1%", "r²SCAN+rVV10": 0.0, "r²SCAN": 0.0, "PBEsol": 0.0, "LDA": 0.0, "HSE06": 0.0}, {"member": "0%", "r²SCAN+rVV10": 0.0, "r²SCAN": 0.0, "PBEsol": 0.0, "LDA": 0.0, "HSE06": 0.0}, {"member": "1%", "r²SCAN+rVV10": -5.4, "r²SCAN": -5.3, "PBEsol": -5.1, "LDA": -5.0, "HSE06": -6.0}, {"member": "2%", "r²SCAN+rVV10": -14.4, "r²SCAN": -14.2, "PBEsol": -13.4, "LDA": -13.2, "HSE06": -15.1}, {"member": "3%", "note": "The polar phase isn't kept in r²SCAN.", "r²SCAN+rVV10": -24.4, "PBEsol": -22.7, "LDA": -23.1, "HSE06": -25.0}], "agreement": {"margin": 2.0, "all methods": {"on_each_member's_sign": {"agree": 5, "disagree": 0, "too_close_to_tell": 2}, "on_each_pair's_order": {"agree": 19, "disagree": 1, "too_close_to_tell": 1}}, "PBEsol against r²SCAN+rVV10": {"on_each_member's_sign": {"agree": 5, "disagree": 0, "too_close_to_tell": 2}, "on_each_pair's_order": {"agree": 19, "disagree": 0, "too_close_to_tell": 2}, "mean_difference": 1.07, "mean_absolute_difference_as_percent_of_the_mean_size": 5.8, "mean_absolute_difference_in_changes_between_members_as_percent_of_their_mean_size": 5.5}, "LDA against r²SCAN+rVV10": {"on_each_member's_sign": {"agree": 5, "disagree": 0, "too_close_to_tell": 2}, "on_each_pair's_order": {"agree": 19, "disagree": 0, "too_close_to_tell": 2}, "mean_difference": 0.314, "mean_absolute_difference_as_percent_of_the_mean_size": 2.8, "mean_absolute_difference_in_changes_between_members_as_percent_of_their_mean_size": 3.4}, "HSE06 against r²SCAN+rVV10": {"on_each_member's_sign": {"agree": 5, "disagree": 0, "too_close_to_tell": 2}, "on_each_pair's_order": {"agree": 19, "disagree": 0, "too_close_to_tell": 2}, "mean_difference": 0.914, "mean_absolute_difference_as_percent_of_the_mean_size": 7.8, "mean_absolute_difference_in_changes_between_members_as_percent_of_their_mean_size": 10.2}, "r²SCAN against r²SCAN+rVV10": {"on_each_member's_sign": {"agree": 4, "disagree": 0, "too_close_to_tell": 2}, "on_each_pair's_order": {"agree": 14, "disagree": 0, "too_close_to_tell": 1}, "mean_difference": 0.633, "mean_absolute_difference_as_percent_of_the_mean_size": 3.6, "mean_absolute_difference_in_changes_between_members_as_percent_of_their_mean_size": 3.9}}}, {"quantity": "the polar phase's gap, in eV", "methods_and_checks": ["DFT, from structures that the learned potential PET-MAD proposed. Each semilocal functional has its own relaxations, and any other method is a single point on those of r²SCAN+rVV10. A film is a bulk cell, strained from its own composition's stress-free polar phase. The gap counts a defect's level. The nearest checks against measurements follow. The HSE06 gap, against a film of Hf0.5Zr0.5O2: 6% too high on 1 value (mark 10%). This met our marks."], "members": [{"member": "-3%", "r²SCAN+rVV10": 3.93, "r²SCAN": 4.0, "PBEsol": 3.52, "LDA": 3.5, "HSE06": 5.07}, {"member": "-2%", "r²SCAN+rVV10": 3.93, "r²SCAN": 3.99, "PBEsol": 3.52, "LDA": 3.5, "HSE06": 5.07}, {"member": "-1%", "r²SCAN+rVV10": 3.91, "r²SCAN": 3.97, "PBEsol": 3.51, "LDA": 3.48, "HSE06": 5.04}, {"member": "0%", "r²SCAN+rVV10": 3.88, "r²SCAN": 3.95, "PBEsol": 3.49, "LDA": 3.46, "HSE06": 5.02}, {"member": "1%", "r²SCAN+rVV10": 3.86, "r²SCAN": 3.93, "PBEsol": 3.48, "LDA": 3.43, "HSE06": 5.0}, {"member": "2%", "r²SCAN+rVV10": 3.85, "r²SCAN": 3.93, "PBEsol": 3.47, "LDA": 3.41, "HSE06": 4.98}, {"member": "3%", "note": "The polar phase isn't kept in r²SCAN.", "r²SCAN+rVV10": 3.85, "PBEsol": 3.48, "LDA": 3.37, "HSE06": 4.99}], "agreement": {"margin": 0.03, "all methods": {"on_each_member's_sign": {"agree": 7, "disagree": 0}, "on_each_pair's_order": {"agree": 7, "disagree": 0, "too_close_to_tell": 14}}, "PBEsol against r²SCAN+rVV10": {"on_each_member's_sign": {"agree": 7, "disagree": 0}, "on_each_pair's_order": {"agree": 7, "disagree": 0, "too_close_to_tell": 14}, "mean_difference": -0.391, "mean_absolute_difference_as_percent_of_the_mean_size": 10.1, "mean_absolute_difference_in_changes_between_members_as_percent_of_their_mean_size": 44.4}, "LDA against r²SCAN+rVV10": {"on_each_member's_sign": {"agree": 7, "disagree": 0}, "on_each_pair's_order": {"agree": 11, "disagree": 0, "too_close_to_tell": 10}, "mean_difference": -0.437, "mean_absolute_difference_as_percent_of_the_mean_size": 11.2, "mean_absolute_difference_in_changes_between_members_as_percent_of_their_mean_size": 44.4}, "HSE06 against r²SCAN+rVV10": {"on_each_member's_sign": {"agree": 7, "disagree": 0}, "on_each_pair's_order": {"agree": 11, "disagree": 0, "too_close_to_tell": 10}, "mean_difference": 1.14, "mean_absolute_difference_as_percent_of_the_mean_size": 29.3, "mean_absolute_difference_in_changes_between_members_as_percent_of_their_mean_size": 11.1}, "r²SCAN against r²SCAN+rVV10": {"on_each_member's_sign": {"agree": 6, "disagree": 0}, "on_each_pair's_order": {"agree": 8, "disagree": 0, "too_close_to_tell": 7}, "mean_difference": 0.0683, "mean_absolute_difference_as_percent_of_the_mean_size": 1.8, "mean_absolute_difference_in_changes_between_members_as_percent_of_their_mean_size": 20.3}}}, {"quantity": "the barrier to uniform reversal by the tetragonal structure, in meV per formula unit", "methods_and_checks": ["DFT, from structures that the learned potential PET-MAD proposed. Each semilocal functional has its own relaxations, and any other method is a single point on those of r²SCAN+rVV10. A film is a bulk cell, strained from its own composition's stress-free polar phase. A barrier is its top over the starting state, so it leaves out the larger climb from any lower structure on the way. Barriers have no measured values. The nearest checks against measurements follow, for r²SCAN+rVV10. The steepest slope of a uniform reversal's energy against its polarisation, on the route where it's least, against the coercive fields along c of (111) HfO2 films with Ce, Y or Zr: 7.7 times as large on 5 values (mark 50%). This missed our marks. Films switch by nuclei and moving walls."], "members": [{"member": "-3%", "r²SCAN+rVV10": 37.8, "r²SCAN": 37.4, "PBEsol": 34.3, "LDA": 27.7, "HSE06": 33.8}, {"member": "-2%", "r²SCAN+rVV10": 35.2, "r²SCAN": 34.9, "PBEsol": 32.8, "LDA": 27.2, "HSE06": 32.4}, {"member": "-1%", "r²SCAN+rVV10": 33.8, "r²SCAN": 33.4, "PBEsol": 32.4, "LDA": 28.1, "HSE06": 31.9}, {"member": "0%", "r²SCAN+rVV10": 32.8, "r²SCAN": 32.0, "PBEsol": 32.4, "LDA": 29.5, "HSE06": 31.5}, {"member": "1%", "note": "Its own record lists a doubt. In r²SCAN the band by the tetragonal structure settled on another way than in r²SCAN+rVV10, so its top (31.7 meV per formula unit) isn't counted as this route's barrier.", "r²SCAN+rVV10": 31.2, "PBEsol": 33.4, "LDA": 30.9, "HSE06": 30.2}, {"member": "2%", "note": "Its own record lists a doubt. In r²SCAN the band by the tetragonal structure settled on another way than in r²SCAN+rVV10, so its top (30.5 meV per formula unit) isn't counted as this route's barrier. In PBEsol the band by the tetragonal structure settled on another way than in r²SCAN+rVV10, so its top (33.2 meV per formula unit) isn't counted as this route's barrier. In LDA the band by the tetragonal structure settled on another way than in r²SCAN+rVV10, so its top (31.5 meV per formula unit) isn't counted as this route's barrier.", "r²SCAN+rVV10": 31.0, "HSE06": 31.7}, {"member": "3%", "note": "No value, for a reason that its own record gives."}], "agreement": {"margin": 2.0, "all methods": {"on_each_member's_sign": {"agree": 6, "disagree": 0}, "on_each_pair's_order": {"agree": 1, "disagree": 4, "too_close_to_tell": 10}}, "HSE06 against r²SCAN+rVV10": {"on_each_member's_sign": {"agree": 6, "disagree": 0}, "on_each_pair's_order": {"agree": 4, "disagree": 0, "too_close_to_tell": 11}, "mean_difference": -1.72, "mean_absolute_difference_as_percent_of_the_mean_size": 5.8, "mean_absolute_difference_in_changes_between_members_as_percent_of_their_mean_size": 62.8}, "PBEsol against r²SCAN+rVV10": {"on_each_member's_sign": {"agree": 5, "disagree": 0}, "on_each_pair's_order": {"agree": 0, "disagree": 0, "too_close_to_tell": 10}, "mean_difference": -1.1, "mean_absolute_difference_as_percent_of_the_mean_size": 5.8, "mean_absolute_difference_in_changes_between_members_as_percent_of_their_mean_size": 85.9}, "LDA against r²SCAN+rVV10": {"on_each_member's_sign": {"agree": 5, "disagree": 0}, "on_each_pair's_order": {"agree": 0, "disagree": 4, "too_close_to_tell": 6}, "mean_difference": -5.48, "mean_absolute_difference_as_percent_of_the_mean_size": 16.0, "mean_absolute_difference_in_changes_between_members_as_percent_of_their_mean_size": 155.8}, "r²SCAN against r²SCAN+rVV10": {"on_each_member's_sign": {"agree": 4, "disagree": 0}, "on_each_pair's_order": {"agree": 4, "disagree": 0, "too_close_to_tell": 2}, "mean_difference": -0.475, "mean_absolute_difference_as_percent_of_the_mean_size": 1.4, "mean_absolute_difference_in_changes_between_members_as_percent_of_their_mean_size": 9.1}}}, {"quantity": "the barrier to uniform reversal across the cation planes, in meV per formula unit", "methods_and_checks": ["DFT, from structures that the learned potential PET-MAD proposed. Each semilocal functional has its own relaxations, and any other method is a single point on those of r²SCAN+rVV10. A film is a bulk cell, strained from its own composition's stress-free polar phase. A barrier is its top over the starting state, so it leaves out the larger climb from any lower structure on the way. Barriers have no measured values. The nearest checks against measurements follow, for r²SCAN+rVV10. The steepest slope of a uniform reversal's energy against its polarisation, on the route where it's least, against the coercive fields along c of (111) HfO2 films with Ce, Y or Zr: 7.7 times as large on 5 values (mark 50%). This missed our marks. Films switch by nuclei and moving walls."], "members": [{"member": "-3%", "r²SCAN+rVV10": 101.9, "r²SCAN": 110.0, "PBEsol": 104.4, "LDA": 107.7, "HSE06": 126.7}, {"member": "-2%", "r²SCAN+rVV10": 119.2, "r²SCAN": 128.9, "PBEsol": 120.5, "LDA": 121.1, "HSE06": 146.7}, {"member": "-1%", "r²SCAN+rVV10": 131.7, "r²SCAN": 141.5, "PBEsol": 136.5, "LDA": 137.9, "HSE06": 160.6}, {"member": "0%", "r²SCAN+rVV10": 134.0, "r²SCAN": 146.0, "PBEsol": 138.3, "LDA": 136.0, "HSE06": 165.7}, {"member": "1%", "r²SCAN+rVV10": 135.5, "r²SCAN": 149.9, "PBEsol": 139.0, "LDA": 132.4, "HSE06": 170.5}, {"member": "2%", "r²SCAN+rVV10": 137.8, "r²SCAN": 155.4, "PBEsol": 140.3, "LDA": 128.8, "HSE06": 177.1}, {"member": "3%", "note": "The polar phase isn't kept in r²SCAN.", "r²SCAN+rVV10": 143.4, "PBEsol": 144.5, "LDA": 126.8, "HSE06": 188.6}], "agreement": {"margin": 2.0, "all methods": {"on_each_member's_sign": {"agree": 7, "disagree": 0}, "on_each_pair's_order": {"agree": 11, "disagree": 8, "too_close_to_tell": 2}}, "PBEsol against r²SCAN+rVV10": {"on_each_member's_sign": {"agree": 7, "disagree": 0}, "on_each_pair's_order": {"agree": 17, "disagree": 0, "too_close_to_tell": 4}, "mean_difference": 2.86, "mean_absolute_difference_as_percent_of_the_mean_size": 2.2, "mean_absolute_difference_in_changes_between_members_as_percent_of_their_mean_size": 10.9}, "LDA against r²SCAN+rVV10": {"on_each_member's_sign": {"agree": 7, "disagree": 0}, "on_each_pair's_order": {"agree": 11, "disagree": 7, "too_close_to_tell": 3}, "mean_difference": -1.83, "mean_absolute_difference_as_percent_of_the_mean_size": 4.9, "mean_absolute_difference_in_changes_between_members_as_percent_of_their_mean_size": 62.3}, "HSE06 against r²SCAN+rVV10": {"on_each_member's_sign": {"agree": 7, "disagree": 0}, "on_each_pair's_order": {"agree": 20, "disagree": 0, "too_close_to_tell": 1}, "mean_difference": 33.2, "mean_absolute_difference_as_percent_of_the_mean_size": 25.7, "mean_absolute_difference_in_changes_between_members_as_percent_of_their_mean_size": 54.9}, "r²SCAN against r²SCAN+rVV10": {"on_each_member's_sign": {"agree": 6, "disagree": 0}, "on_each_pair's_order": {"agree": 14, "disagree": 0, "too_close_to_tell": 1}, "mean_difference": 11.9, "mean_absolute_difference_as_percent_of_the_mean_size": 9.4, "mean_absolute_difference_in_changes_between_members_as_percent_of_their_mean_size": 27.7}}}, {"quantity": "the barrier on the lowest free path found, in meV per formula unit", "methods_and_checks": ["DFT, from structures that the learned potential PET-MAD proposed. Each semilocal functional has its own relaxations, and any other method is a single point on those of r²SCAN+rVV10. A film is a bulk cell, strained from its own composition's stress-free polar phase. A barrier is its top over the starting state, so it leaves out the larger climb from any lower structure on the way. On a free path the rows of atoms needn't reverse in step, so its barrier depends on the cell's size. The main method is r²SCAN+rVV10. The other methods have only the saddle that is highest in the main one. Barriers have no measured values. The nearest checks against measurements follow, for r²SCAN+rVV10. The steepest slope of a uniform reversal's energy against its polarisation, on the route where it's least, against the coercive fields along c of (111) HfO2 films with Ce, Y or Zr: 7.7 times as large on 5 values (mark 50%). This missed our marks. Films switch by nuclei and moving walls."], "members": [{"member": "-3%", "note": "Its own record lists a doubt. In PET-MAD the free path passes through a structure 35 meV per formula unit below both polar states. The barrier that is given counts from the start, and the climb out of that structure is larger.", "r²SCAN+rVV10": 21.3, "r²SCAN": 20.6, "PBEsol": 19.4, "LDA": 24.5, "HSE06": 23.6}, {"member": "-2%", "r²SCAN+rVV10": 25.9, "r²SCAN": 27.0, "PBEsol": 24.0, "LDA": 16.7, "HSE06": 24.9}, {"member": "-1%", "r²SCAN+rVV10": 26.9, "r²SCAN": 27.8, "PBEsol": 26.0, "LDA": 19.5, "HSE06": 26.7}, {"member": "0%", "r²SCAN+rVV10": 28.0, "r²SCAN": 28.3, "PBEsol": 28.2, "LDA": 23.2, "HSE06": 28.3}, {"member": "1%", "note": "Its own record lists a doubt. The structure found as the free path's top lies no higher than an end of its path in HSE06 (10.5 meV per formula unit), so it's no top there, and isn't given as a barrier.", "r²SCAN+rVV10": 27.7, "r²SCAN": 18.3, "PBEsol": 19.2, "LDA": 29.1}, {"member": "2%", "note": "No value, for a reason that its own record gives."}, {"member": "3%", "note": "The polar phase isn't kept in r²SCAN. Its rows are in step at its top. Its own record lists a doubt. In PET-MAD the free path passes through a structure 87 meV per formula unit below both polar states. The barrier that is given counts from the start, and the climb out of that structure is larger. The structure found as the free path's top lies no higher than an end of its path in HSE06 (1.0 meV per formula unit), so it's no top there, and isn't given as a barrier.", "r²SCAN+rVV10": 7.6, "PBEsol": 7.2, "LDA": 13.1}], "agreement": {"margin": 2.0, "all methods": {"on_each_member's_sign": {"agree": 6, "disagree": 0}, "on_each_pair's_order": {"agree": 5, "disagree": 6, "too_close_to_tell": 4}}, "PBEsol against r²SCAN+rVV10": {"on_each_member's_sign": {"agree": 6, "disagree": 0}, "on_each_pair's_order": {"agree": 9, "disagree": 0, "too_close_to_tell": 6}, "mean_difference": -2.23, "mean_absolute_difference_as_percent_of_the_mean_size": 10.0, "mean_absolute_difference_in_changes_between_members_as_percent_of_their_mean_size": 40.1}, "LDA against r²SCAN+rVV10": {"on_each_member's_sign": {"agree": 6, "disagree": 0}, "on_each_pair's_order": {"agree": 7, "disagree": 2, "too_close_to_tell": 6}, "mean_difference": -1.88, "mean_absolute_difference_as_percent_of_the_mean_size": 22.9, "mean_absolute_difference_in_changes_between_members_as_percent_of_their_mean_size": 91.2}, "r²SCAN against r²SCAN+rVV10": {"on_each_member's_sign": {"agree": 5, "disagree": 0}, "on_each_pair's_order": {"agree": 3, "disagree": 1, "too_close_to_tell": 6}, "mean_difference": -1.56, "mean_absolute_difference_as_percent_of_the_mean_size": 9.6, "mean_absolute_difference_in_changes_between_members_as_percent_of_their_mean_size": 148.7}, "HSE06 against r²SCAN+rVV10": {"on_each_member's_sign": {"agree": 4, "disagree": 0}, "on_each_pair's_order": {"agree": 3, "disagree": 0, "too_close_to_tell": 3}, "mean_difference": 0.35, "mean_absolute_difference_as_percent_of_the_mean_size": 3.7, "mean_absolute_difference_in_changes_between_members_as_percent_of_their_mean_size": 49.3}}}, {"quantity": "the polarisation that reverses by the tetragonal structure, in μC/cm²", "methods_and_checks": ["DFT, from structures that the learned potential PET-MAD proposed. Each semilocal functional has its own relaxations, and any other method is a single point on those of r²SCAN+rVV10. A film is a bulk cell, strained from its own composition's stress-free polar phase. The nearest checks against measurements follow, for r²SCAN+rVV10. The polarisation by the tetragonal route, against spontaneous ones inferred from Y-doped HfO2 films: 12% off on 3 values (mark 20%). This met our marks. That polarisation, against √3 times the remanent one of (111) HfO2 films with Ce, Y or Zr: 2.1 times as large on 5 values (mark 20%); the changes are 46% off; 2 of 2 go the right way. This missed our marks. A remanent value counts only the part of a film that is polar and switches."], "members": [{"member": "-3%", "r²SCAN+rVV10": 57.6, "r²SCAN": 56.6, "PBEsol": 57.9, "LDA": 57.6}, {"member": "-2%", "r²SCAN+rVV10": 54.5, "r²SCAN": 53.3, "PBEsol": 55.0, "LDA": 55.2}, {"member": "-1%", "r²SCAN+rVV10": 51.6, "r²SCAN": 50.1, "PBEsol": 52.2, "LDA": 53.2}, {"member": "0%", "r²SCAN+rVV10": 48.6, "r²SCAN": 46.8, "PBEsol": 49.4, "LDA": 51.0}, {"member": "1%", "r²SCAN+rVV10": 45.3, "r²SCAN": 43.1, "PBEsol": 46.2, "LDA": 48.6}, {"member": "2%", "r²SCAN+rVV10": 41.3, "r²SCAN": 38.6, "PBEsol": 42.4, "LDA": 45.8}, {"member": "3%", "note": "The polar phase isn't kept in r²SCAN.", "r²SCAN+rVV10": 36.2, "PBEsol": 37.4, "LDA": 42.1}], "agreement": {"margin": 0.3, "all methods": {"on_each_member's_sign": {"agree": 7, "disagree": 0}, "on_each_pair's_order": {"agree": 21, "disagree": 0}}, "PBEsol against r²SCAN+rVV10": {"on_each_member's_sign": {"agree": 7, "disagree": 0}, "on_each_pair's_order": {"agree": 21, "disagree": 0}, "mean_difference": 0.771, "mean_absolute_difference_as_percent_of_the_mean_size": 1.6, "mean_absolute_difference_in_changes_between_members_as_percent_of_their_mean_size": 4.3}, "LDA against r²SCAN+rVV10": {"on_each_member's_sign": {"agree": 7, "disagree": 0}, "on_each_pair's_order": {"agree": 21, "disagree": 0}, "mean_difference": 2.63, "mean_absolute_difference_as_percent_of_the_mean_size": 5.5, "mean_absolute_difference_in_changes_between_members_as_percent_of_their_mean_size": 27.9}, "r²SCAN against r²SCAN+rVV10": {"on_each_member's_sign": {"agree": 6, "disagree": 0}, "on_each_pair's_order": {"agree": 15, "disagree": 0}, "mean_difference": -1.73, "mean_absolute_difference_as_percent_of_the_mean_size": 3.5, "mean_absolute_difference_in_changes_between_members_as_percent_of_their_mean_size": 10.5}}}, {"quantity": "the polarisation that reverses across the cation planes, in μC/cm²", "methods_and_checks": ["DFT, from structures that the learned potential PET-MAD proposed. Each semilocal functional has its own relaxations, and any other method is a single point on those of r²SCAN+rVV10. A film is a bulk cell, strained from its own composition's stress-free polar phase. The nearest checks against measurements follow, for r²SCAN+rVV10. The polarisation by the tetragonal route, against spontaneous ones inferred from Y-doped HfO2 films: 12% off on 3 values (mark 20%). This met our marks. That polarisation, against √3 times the remanent one of (111) HfO2 films with Ce, Y or Zr: 2.1 times as large on 5 values (mark 20%); the changes are 46% off; 2 of 2 go the right way. This missed our marks. A remanent value counts only the part of a film that is polar and switches."], "members": [{"member": "-3%", "r²SCAN+rVV10": 63.2, "r²SCAN": 63.7, "PBEsol": 63.6, "LDA": 65.5}, {"member": "-2%", "r²SCAN+rVV10": 63.9, "r²SCAN": 64.6, "PBEsol": 64.1, "LDA": 65.6}, {"member": "-1%", "r²SCAN+rVV10": 64.5, "r²SCAN": 65.5, "PBEsol": 64.6, "LDA": 65.4}, {"member": "0%", "r²SCAN+rVV10": 65.3, "r²SCAN": 66.5, "PBEsol": 65.2, "LDA": 65.4}, {"member": "1%", "r²SCAN+rVV10": 66.4, "r²SCAN": 68.1, "PBEsol": 66.2, "LDA": 65.5}, {"member": "2%", "r²SCAN+rVV10": 68.3, "r²SCAN": 70.5, "PBEsol": 68.0, "LDA": 66.2}, {"member": "3%", "note": "The polar phase isn't kept in r²SCAN.", "r²SCAN+rVV10": 71.4, "PBEsol": 71.0, "LDA": 67.8}], "agreement": {"margin": 0.3, "all methods": {"on_each_member's_sign": {"agree": 7, "disagree": 0}, "on_each_pair's_order": {"agree": 11, "disagree": 0, "too_close_to_tell": 10}}, "PBEsol against r²SCAN+rVV10": {"on_each_member's_sign": {"agree": 7, "disagree": 0}, "on_each_pair's_order": {"agree": 21, "disagree": 0}, "mean_difference": -0.0429, "mean_absolute_difference_as_percent_of_the_mean_size": 0.4, "mean_absolute_difference_in_changes_between_members_as_percent_of_their_mean_size": 10.5}, "LDA against r²SCAN+rVV10": {"on_each_member's_sign": {"agree": 7, "disagree": 0}, "on_each_pair's_order": {"agree": 11, "disagree": 0, "too_close_to_tell": 10}, "mean_difference": -0.229, "mean_absolute_difference_as_percent_of_the_mean_size": 2.5, "mean_absolute_difference_in_changes_between_members_as_percent_of_their_mean_size": 76.8}, "r²SCAN against r²SCAN+rVV10": {"on_each_member's_sign": {"agree": 6, "disagree": 0}, "on_each_pair's_order": {"agree": 15, "disagree": 0}, "mean_difference": 1.22, "mean_absolute_difference_as_percent_of_the_mean_size": 1.9, "mean_absolute_difference_in_changes_between_members_as_percent_of_their_mean_size": 34.6}}}]}